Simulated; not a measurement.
{"step": "Ru(C2H5)Cp(CO)2* → RuCp(CO)2* + C2H5*", "abbreviations": {"Cp": "cyclopentadienyl, C5H5"}, "face": "Ru(10-11)", "about": "Part of a network of reactions for the thermal atomic layer deposition of Ru on itself. The slab was cut from the crystal at rev-vdW-DF2's lattice (a = 2.711, c = 4.276 Å), and is 6.5 Å thick, with its lowest 50% of atoms held. In rev-vdW-DF2 its surface energy is 10% above that of the lowest face that was tried, (0001). In rev-vdW-DF2's tests of this slab with Cl, CO and an adatom, a finer k-mesh than the energies' moved an energy of adsorption by up to 0.02 eV (1.0%), a wider cell (where the site was the same) by 0.008 eV (0.4%), and more held layers by 0.09 eV (4.8%), where the percentages are of those energies' mean size.", "method": "Plane-wave PAW DFT in our DFT code. rev-vdW-DF2 made the structures and vibrations, from starts that learned potentials proposed, and r²SCAN+rVV10, optB88-vdW and RPBE are single points on those structures. optB88-vdW is close kin to rev-vdW-DF2, so their agreement shows little, and RPBE has no dispersion, so it binds large fragments too weakly. A star marks what is adsorbed. Each fragment is alone in its cell on a clean face, where a film that grows is crowded and rough. Energies are electronic, with no zero-point energy unless they say so. The slab is Ru96, with its lowest 48 atoms held, in a cell of 1.59 nm² by 25 Å, with a dipole correction. Its k-mesh is 2×2 shifted for structures and 2×2 shifted for energies, which are extrapolated from a Gaussian smearing of 0.2 eV. Each energy had a search for lower electronic states. rev-vdW-DF2's also tested for a magnet, and the other methods have spin only where it found one. Wavenumbers are with the slab held still, so by the reduced mass the stretch of a bond to one of its atoms is too low, by up to about half where that atom is much the lighter. Reactants and products are each at their lowest found, and apart, from runs that aren't among those timed here. For a metal complex that any cycle doses, a whole silane, H2, O2, O3 and N2O, that is only among the forms in which it lands from the gas. Free molecules and solids were relaxed in rev-vdW-DF2 too, in cells and meshes of their own, and each method has one cutoff for them and the slab. Atoms count as bonded within 1.22 times the sum of their covalent radii plus 0.1 Å, and hollows of different stacking aren't told apart.", "search": "The learned potential PET-MAD began 18 scans and 40 guesses with the bonds half made, and refined the lowest, which it also tried at 24 other places. Another learned potential climbed from 32 copies of the lowest tops. A second search began from a low pose of Ru(C2H5)Cp(CO)2* that DFT had relaxed. DFT tried 6 of the lowest paths, and a lower one may exist. Moves between sites and conformers are taken to be faster than the step. One calculator jumped between all these structures, which is the likely cause of any warning on its trajectory's energy.", "known_errors": ["Against 15 barriers of small molecules on Ru, Rh, Ir and NiAl, derived from measurements (three are those of functionals that match molecular beams, one of them RPBE), the mean absolute error was 0.41 eV (46% of the mean size) in rev-vdW-DF2, 0.50 (55%) in r²SCAN+rVV10, 0.35 (39%) in optB88-vdW and 0.16 (18%) in RPBE. On average rev-vdW-DF2 put the 7 from the gas 0.56 eV (77%) too low, the 5 splittings on the surface 0.29 eV (31%) too low and the 3 recombinations 0.28 eV (22%) too high. In rev-vdW-DF2, 29 differences between them of over 0.2 eV (0.87 on average) were 58% off, and 86% had the right sign. So rev-vdW-DF2 missed our pass mark (0.2 eV and 25%, with differences under 50% off and 85% right in sign). RPBE met it. Trends between faces are barely tested. No measured case had a halogen, a precursor or a large ligand, or was on Mo or a silicide.", "In all 26 whole reactions that were checked against tabulated enthalpies (of metal halides, carbonyls and RuO₄), all four methods put the way from the gaseous precursor to the film too far uphill, by a mean 1.6 to 1.9 eV a molecule (47% to 57% of the mean size). Their spread doesn't show this error, and how it's shared among the steps is unknown.", "A random 162 steps were searched again on PET-MAD alone, about three times as hard and from another seed. In rev-vdW-DF2 its top was over 0.1 eV lower (about 14% of a typical barrier) in 24, and that much higher in 11. Only 10 of the lower ones were converged saddles that lead to the products, and those were at most 0.5 eV lower.", "As a test of the program alone, VASP made r²SCAN+rVV10 single points on the same structures for 1099 steps of smaller fragments without spin. Its barriers differed from our DFT code's by a mean 0.004 eV (0.6% of their mean size), and by at most 0.03."], "outcome": "The top is a saddle that was converged on DFT's forces, with a negative curvature along its mode. DFT relaxations from its two sides gave the structures before and after it. Those could stop at 0.05 eV/Å, so either may be a shelf and no true minimum.", "top_above_the_reactants_eV": {"rev-vdW-DF2": 0.97, "r²SCAN+rVV10": 1.04, "optB88-vdW": 0.86, "RPBE": 0.71, "range": "0.33 eV, 37% of their mean size (0.18 eV without RPBE)"}, "top_above_the_free_molecule_eV": {"rev-vdW-DF2": -2.63, "r²SCAN+rVV10": -3.11, "optB88-vdW": -2.42, "RPBE": -0.02, "range": "3.09 eV, 151% of their mean size (0.69 eV without RPBE)", "signs": "too near zero to tell"}, "reaction_energy_eV": {"rev-vdW-DF2": -1.25, "r²SCAN+rVV10": -1.4, "optB88-vdW": -1.22, "RPBE": -1.51, "range": "0.29 eV, 22% of their mean size (0.18 eV without RPBE)", "signs": "agree"}, "rates": {"about": "By transition-state theory, at kT/h over the highest in free energy of the top and the two sides, with no tunnelling, diffusion or count of equivalent paths. Where two fragments meet, a constant is per site, and is to be multiplied by both coverages. The adsorbate's atoms vibrate harmonically on a rigid slab, with imaginary modes and those under 50 cm⁻¹ raised to that, which understates the entropy of what is loosely bound.", "°C": [200, 300, 400], "forward": {"rev-vdW-DF2_zero_point_change_to_the_top_eV": -0.02, "rev-vdW-DF2_prefactor_over_the_top_at_300_°C_per_s": "9.7e+13", "log10_rate_constant_per_s": {"rev-vdW-DF2": [3.8, 5.7, 7.0], "r²SCAN+rVV10": [3.0, 5.0, 6.4], "optB88-vdW": [4.9, 6.6, 7.7], "RPBE": [6.5, 7.9, 8.9], "range": [3.5, 2.9, 2.5], "range_without_RPBE": [1.9, 1.6, 1.3]}}, "backward": {"rev-vdW-DF2_zero_point_change_to_the_top_eV": -0.01, "rev-vdW-DF2_prefactor_over_the_top_at_300_°C_per_s": "2.0e+13", "log10_rate_constant_per_s": {"rev-vdW-DF2": [-10.3, -6.1, -3.2], "r²SCAN+rVV10": [-12.7, -8.1, -4.9], "optB88-vdW": [-8.8, -4.9, -2.1], "RPBE": [-10.3, -6.1, -3.2], "range": [3.9, 3.2, 2.8], "range_without_RPBE": [3.9, 3.2, 2.8]}}, "from_the_gas": {"about": "Of an ideal gas that is trapped at every collision, and then either leaves or takes this step, on 15 sites a nm².", "collisions_per_site_and_s_at_10_Pa": [5100.0, 4600.0, 4300.0], "log10_chance_per_collision": {"rev-vdW-DF2": [0.0, 0.0, 0.0], "r²SCAN+rVV10": [0.0, 0.0, 0.0], "optB88-vdW": [0.0, 0.0, 0.0], "RPBE": [-5.2, -5.3, -5.4], "range": [5.2, 5.3, 5.4], "range_without_RPBE": [0.0, 0.0, 0.0]}}}, "in_rev-vdW-DF2": {"apart": {"Ru(C2H5)Cp(CO)2*": "Ru to 4 Ru; C to 1 Ru; C to 2 Ru (×2); H to 1 Ru; O to 2 Ru; C to 3 Ru; O to 1 Ru", "RuCp(CO)2*": "Ru to 4 Ru; C to 2 Ru; O to 2 Ru; C to 3 Ru; O to 1 Ru", "C2H5*": "C to 3 Ru; H to 1 Ru (×2)"}, "along_the_path": {"before": {"eV_against_the_top_on_the_structures_mesh": -0.74, "parting_Ru1–C2_Å": 2.22, "bonded": "Ru to 3 Ru; C to 2 Ru (×2); O to 1 Ru; O to 2 Ru"}, "top": {"eV_against_the_top_on_the_structures_mesh": 0.0, "parting_Ru1–C2_Å": 2.87, "bonded": "Ru to 3 Ru; C to 2 Ru (×2); O to 2 Ru (×2)"}, "after": {"eV_against_the_top_on_the_structures_mesh": -1.97, "parting_Ru1–C2_Å": 4.49, "bonded": "Ru to 4 Ru; C to 1 Ru; C to 3 Ru; O to 1 Ru; C to 2 Ru; O to 2 Ru"}}, "at_the_top": {"bonds_to_the_slab_Å": {"Ru1–Ru(s)": [2.66, 2.9, 3.0], "C19–Ru(s)": [1.98, 2.16], "O20–Ru(s)": [2.36, 2.37], "C21–Ru(s)": [1.99, 2.06], "O22–Ru(s)": [2.2, 2.25]}, "own_bonds_Å": {"C2–C5": 1.49, "Ru1–C9": 2.25, "Ru1–C11": 2.26, "C9–C11": 1.43, "Ru1–C13": 2.25, "C11–C13": 1.44, "Ru1–C15": 2.2, "C13–C15": 1.43, "Ru1–C17": 2.21, "C9–C17": 1.43, "C15–C17": 1.44, "Ru1–C19": 2.07, "C19–O20": 1.28, "Ru1–C21": 2.1, "C21–O22": 1.32}, "bader_charge_e": -1.0, "bader_charges_e": {"Ru1": 0.61, "C2": -0.18, "C5": 0.03, "C9": -0.08, "C11": -0.09, "C13": -0.09, "C15": -0.09, "C17": -0.08, "C19": 0.3, "O20": -1.06, "C21": 0.2, "O22": -1.05}, "work_function_eV": {"clean": 5.2, "with_it": 4.2}, "d_band_centre_of_the_bonded_atoms_when_clean_eV": -1.38, "largest_move_of_a_slab_atom_Å": 0.11, "wavenumbers_cm-1": "332i 44 58 67 76 99 116 132 149 156 160 193 207 234 251 317 328 334 346 354 367 374 464 517 553 562 569 626 647 801 804 806 811 825 838 890 905 943 986 991 1035 1041 1045 1097 1140 1149 1241 1273 1319 1334 1340 1345 1397 1400 1416 1424 2876 2900 2932 3010 3102 3132 3139 3145 3149 3160", "structure_Å": "Ru1 0.00 0.00 2.08; C2 2.82 -0.21 2.55; H3 2.54 0.36 1.65; H4 2.75 -1.29 2.56; C5 3.48 0.51 3.67; H6 3.03 0.26 4.65; H7 4.55 0.22 3.75; H8 3.45 1.60 3.53; C9 -1.08 -1.05 3.75; H10 -1.28 -2.12 3.72; C11 -1.94 -0.03 3.25; H12 -2.93 -0.17 2.81; C13 -1.29 1.23 3.45; H14 -1.68 2.21 3.17; C15 -0.01 0.98 4.05; H16 0.73 1.73 4.31; C17 0.11 -0.44 4.24; H18 0.95 -0.96 4.70; C19 0.46 -1.90 1.40; O20 0.90 -2.99 1.91; C21 0.78 1.72 1.15; O22 1.61 2.66 1.55; Ru(s) 1.18 0.29 -0.29; Ru(s) -0.58 -1.78 -0.27; Ru(s) -0.89 1.91 0.08; Ru(s) 2.08 -2.23 0.01; Ru(s) 0.27 -4.31 0.05; Ru(s) 2.91 2.39 -0.26; Ru(s) 0.85 4.12 0.08"}}, "notes": ["Whatever has over nine atoms other than H is in a wider cell than the rest. Each energy is taken against its own cell's clean slab."], "run_times": ["a search for a fragment's poses with the learned potential PET-MAD (118 atoms): 1,679 s on 16 vCPUs (Intel Xeon).", "a search for a step's saddles with the learned potential PET-MAD, 2 runs (118 atoms): 1,877 to 3,095 s each on 16 vCPUs (AMD EPYC, Intel Xeon).", "rev-vdW-DF2 search for a saddle and its ends in our DFT code, with the learned potential PET-MAD choosing the steps, 3 runs (118 atoms): 1,860 to 8,315 s each on 16 vCPUs (AMD EPYC).", "rev-vdW-DF2 relaxation of a slab in our DFT code (96 atoms): 107 s on 16 vCPUs (Intel Xeon).", "rev-vdW-DF2 single point on a slab in our DFT code, with a search for lower electronic states, 3 runs (96 to 118 atoms): 45 to 1,800 s each on 16 vCPUs (AMD EPYC, Intel Xeon).", "r²SCAN+rVV10 single point on a slab in our DFT code, with a search for lower electronic states, 2 runs (96 to 118 atoms): 422 to 605 s each on 16 vCPUs (Intel Xeon).", "optB88-vdW single point on a slab in our DFT code, with a search for lower electronic states, 2 runs (96 to 118 atoms): 58 to 128 s each on 16 vCPUs (AMD EPYC).", "RPBE single point on a slab in our DFT code, with a search for lower electronic states, 2 runs (96 to 118 atoms): 39 to 50 s each on 16 vCPUs (AMD EPYC).", "searches for saddles and their ends with a learned potential, and not DFT (118 atoms): 46 s on one shared H100.", "rev-vdW-DF2 force constants of an adsorbate by finite differences in our DFT code, 4 runs (118 atoms): 1,594 to 2,999 s each on 16 vCPUs (AMD EPYC, Intel Xeon)."]}